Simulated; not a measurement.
{"formula": "Al4SnSe7", "space_group": "Pc", "property": "point defect", "of": {"defect": "In on Sn's site"}, "method": {"name": "HSE06 supercell at one k-point, with the atoms held where r²SCAN+rVV10 left them after a search in PBEsol, and corrected for its size", "program": "VASP 6.6.1, with our DFT code for the band gap and the permittivities, and pydefect 0.10.1 for the correction"}, "notes": ["Charges from +1 to −1 were calculated, in a supercell of 48 atoms whose images lie 10.1 Å apart. There, at one mean-value k-point, away from Γ, VASP relaxed nine defect structures with PBEsol, and then, with r²SCAN+rVV10, the best at each charge that the defect held. A relaxation stops, often at its first step in the second functional, once it is predicted to gain under 4 meV more in the first or 8 meV in the second, and that gain is counted. One that runs out of steps may have up to 50 meV left. The size correction (after Kumagai and Oba) uses a static permittivity of 7.3 to 19.4 by axis.", "Only the nearest neighbours are listed, so longer bonds may be left out.", "The remaining notes are on the crystal's structure and ground state.", "The gap in r²SCAN+rVV10 is typically 20 to 30% too narrow, by our tests."], "caution": "Some of these results are doubtful; see the notes after them.", "structure": {"cell": {"a": 7.597, "b": 6.685, "c": 13.022, "beta": 106.45}, "sites": [["Al", "2a", 0, 0.0598, 0], ["Al", "2a", 0.2489, 0.4235, 0.5067], ["Al", "2a", 0.3708, 0.2467, 0.2404], ["Al", "2a", 0.5041, 0.0722, 0.0025], ["Sn", "2a", 0.8457, 0.3657, 0.1917], ["Se", "2a", 0.0914, 0.0582, 0.1922], ["Se", "2a", 0.2144, 0.2437, 0.9266], ["Se", "2a", 0.3669, 0.4165, 0.693], ["Se", "2a", 0.4807, 0.2654, 0.4364], ["Se", "2a", 0.6058, 0.053, 0.1946], ["Se", "2a", 0.7304, 0.2618, 0.9534], ["Se", "2a", 0.958, 0.2732, 0.4354]], "relaxed_in": "r²SCAN+rVV10", "starting_structure": "a guess, made by putting other elements into another crystal's structure, and relaxing or resizing it with learned potentials"}, "values": {"host_band_gap_eV": 3.21, "stable_charges": [1, 0, -1], "transition_levels": [{"charges": "+1/0", "above_valence_band_eV": 1.15, "below_conduction_band_eV": 2.06}, {"charges": "0/-1", "above_valence_band_eV": 1.2, "below_conduction_band_eV": 2.01}]}, "ground_state": {"method": "r²SCAN+rVV10", "program": "our DFT code", "energy_above_hull_meV_per_atom": 0, "magnetic_order": "none"}, "notes_on_the_results": {"notes": ["VASP then ran HSE06 on three of the defect's structures and on the perfect cell, with the atoms held. Those are the states that were stable in r²SCAN or might become so, and the hybrid hasn't tested any other charge. The valence-band top is the perfect cell's highest level, moved by r²SCAN's step from its k-point to the true top, and the gap of 3.2 eV is HSE06's by our DFT code. These values leave out spin–orbit coupling, which narrows the ground state's gap by 0.07 eV.", "As the Fermi level rises through the gap, the defect's charge goes from +1 to 0, then −1. (+1/0) lies 1.15 eV above the valence-band top and 2.06 eV below the conduction-band bottom. (0/−1) lies 1.20 eV above the valence-band top and 2.01 eV below the conduction-band bottom.", "Counting from the valence-band top, the study from r²SCAN+rVV10's energies, in the same gap, has (+1/0) at 0.98 eV; (0/−1) at 1.15 eV.", "At a charge of −1, it has 4 Se at 3.05 to 3.33 Å, where Sn had 4 Se at 2.78 to 3.11 Å, and lies 0.5 Å off the site. At a charge of 0, with one unpaired electron and 53% of the atoms' spin on one In, it has 4 Se at 2.74 to 3.03 Å, where Sn had 4 Se at 2.78 to 3.11 Å. At a charge of +1, it has 5 Se at 2.62 to 3.15 Å, where Sn had 4 Se at 2.78 to 3.11 Å, and lies 0.7 Å off the site, and one Se atom has moved 0.8 Å towards the defect's site.", "The charge 0 is stable by only 0.03 eV, which is within this method's error, so it may not be stable at all. HSE06 often makes so wide a gap too narrow, by a few tenths of an eV or, in the widest, by over 2 eV, so levels may lie further from one edge or both than is given, and one just inside the true gap may be missed."], "on_the_method": {"known_error": "Twenty donors' levels were 0.13 eV from measured ones on average, but the eight deeper than 0.1 eV were 0.3 off and the worst 1.2."}}, "run_times": {"this_property": ["Our DFT code, r²SCAN single point (24 atoms, 18 k-points): 26 s on 4 vCPUs (AMD EPYC).", "Our DFT code, r²SCAN single point (24 atoms, 72 k-points): 26 s on 16 vCPUs (AMD EPYC).", "Our DFT code, r²SCAN single point with band energies, 5 runs (24 atoms): from 15 s (18 k-points, bands at 8 k-points) to 51 s (18 k-points, bands at 69 k-points) on 16 vCPUs (AMD EPYC), summing to 2.4 min.", "Our DFT code, HSE06 single point with band energies (24 atoms, 18 k-points, bands at 5 k-points): 4.8 min on 32 vCPUs (AMD EPYC).", "Our DFT code, r²SCAN DFPT Γ-point phonons, permittivity and Born charges with their ground state (24 atoms, 18 k-points, further k-points of its own for the field's response): 2.7 min on 16 vCPUs (AMD EPYC).", "Our DFT code, r²SCAN DFPT Γ-point phonons with their ground state (24 atoms, 60 k-points): 3.5 min on 16 vCPUs (AMD EPYC).", "pydefect, finite-size charge corrections, 10 runs: 2 to 3 s each on 4 vCPUs (Intel Xeon), summing to 22 s.", "Its runs, timed or not, include those on the perfect crystal, and the semilocal search for the defect's structures."]}}